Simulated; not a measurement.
{"formula": "Fe2Mo3O8", "space_group": "Cmc2_1", "property": "orbital make-up of the electronic states", "method": {"name": "r²SCAN+U (U = 2.5 eV on Fe and 2.7 eV on Mo), with Löwdin's projections of the states", "program": "our DFT code", "known_error": "In our tests on eleven compounds of Cr to Ni, VASP's U, which acts on other orbitals than our DFT code's, gave the d states 1 to 9 points more of the valence edge, in one made the lowest empty state another band's, and moved the d states' centre up by up to 0.4 eV and the anion's p down by up to 0.6 in the five where those were compared, while another choice of orbitals often changes a share by 10 to 60% of itself."}, "notes": ["Our DFT code projects the states on free atoms' orbitals, made orthogonal by Löwdin's method, and our own script averages over energy, so counts and shares are approximate.", "A shell's centre is the mean energy of the middle 80% of its filled states, over all its element's atoms, and its marks are the means around their 10% and 90% points. Its count includes its share of the bonds, so a formally empty shell has one too.", "What a shell has below the lowest energy that is counted, as in the 2s bands of N, O and F, is left out, so its count can be short.", "Energies are from the valence-band top, and states are counted down to −12 eV. A shell may have gaps between its marks, so its centre is a mean and needn't be a level. Weight in a distant band can pull a mark far out, and the centre too.", "The U lowers the filled states of the shell that it acts on and raises the empty ones, so these figures depend on its size.", "The shares of the highest filled and the lowest empty state are means over any states that are degenerate with them. Those within 0.3 eV can differ, since a flatter band nearby can outweigh that state.", "The rest of the states lies in shells that aren't named, such as most elements' outer s, or in no orbital, as between the atoms. Most metals' empty p shells aren't projected on, so their neighbours' counts and shares take in part of that weight.", "The remaining notes are on the crystal's structure and ground state.", "In our tests on oxides, the gap in r²SCAN with a U missed measured ones by 0.5 eV on average, and was about as often too wide as too narrow.", "r²SCAN+U can choose the wrong magnetic order, or give one to a crystal that really has none.", "With a U, an order of the d orbitals can distort a crystal far more than it really does.", "A U works against bonds between atoms of Mo or W, and favours moments in their place: in our tests with r²SCAN, it removed the pairs of MoO₂'s measured structure, and took the real La₂Mo₂O₇ from 9 to 67 meV per atom above the hull. This crystal has such bonds, so its energy above the hull is probably too high."], "caution": "The crystal's structure or ground state is in some doubt; see the notes after the results.", "values": {"filled_shells": {"Fe 3d": {"electrons_per_atom": 6.2, "centre_eV": -3.46, "lower_mark_eV": -6.3, "upper_mark_eV": -0.3}, "Mo 4d": {"electrons_per_atom": 3.9, "centre_eV": -4.15, "lower_mark_eV": -7.1, "upper_mark_eV": -0.9}, "O 2p": {"electrons_per_atom": 4.9, "centre_eV": -4.63, "lower_mark_eV": -6.9, "upper_mark_eV": -2.2}}, "shares_within_0.3_eV_of_the_valence_band_top_percent": {"Fe 3d": 83, "O 2p": 9, "Mo 4d": 6, "the rest": 1}, "shares_within_0.3_eV_of_the_conduction_band_bottom_percent": {"Mo 4d": 62, "O 2p": 29, "Fe 3d": 4, "the rest": 6}, "shares_of_the_highest_filled_state_percent": {"Fe 3d": 78, "O 2p": 11, "Mo 4d": 10, "the rest": 1}, "shares_of_the_lowest_empty_state_percent": {"Mo 4d": 53, "O 2p": 28, "Fe 3d": 10, "the rest": 9}}, "structure": {"cell": {"a": 5.778, "b": 10.014, "c": 10.13}, "sites": [["Fe", "4a", 0, 0.1684, 0], ["Fe", "4a", 0, 0.1685, 0.4403], ["Mo", "4a", 0, 0.3548, 0.7371], ["Mo", "8b", 0.2182, 0.4275, 0.2373], ["O", "4a", 0, 0.0152, 0.8528], ["O", "4a", 0, 0.1654, 0.6345], ["O", "4a", 0, 0.3333, 0.1218], ["O", "4a", 0, 0.4996, 0.3775], ["O", "8b", 0.2342, 0.2449, 0.8471], ["O", "8b", 0.2496, 0.0826, 0.1229]], "relaxed_in": "r²SCAN+U (U = 2.5 eV on Fe and 2.7 eV on Mo)", "starting_structure": "a measured one from the Crystallography Open Database"}, "ground_state": {"method": "r²SCAN+U", "program": "our DFT code", "energy_above_hull_meV_per_atom": 94, "magnetic_order": "antiferromagnetic"}, "notes_on_the_results": {"notes": ["The remaining notes are on the crystal's structure and ground state.", "The crystal's structure is within 0.1 Å of space group P6_3mc.", "The crystal's relaxation began in space group P6_3mc with 26 atoms in the primitive cell, and didn't keep that symmetry.", "Started from a learned potential's guess instead, DFT relaxes the crystal into another form, with space group Cmc2_1 and 12.08 Å³ per atom, which is 5 meV per atom lower, and which the energy above the hull doesn't count.", "The electrons with a U may settle in several states, and this is the lowest that a search found in this cell."]}, "run_times": {"this_property": ["Our DFT code, r²SCAN+U single point with density of states (26 atoms, 75 k-points, 726-point k-mesh for the density of states, spin-polarised): 4.1 min on 16 vCPUs (AMD EPYC)."]}}